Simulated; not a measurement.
{"formula": "KCuPO4", "space_group": "P2_1", "property": "magnetic ground state among collinear orders", "method": {"name": "r²SCAN", "program": "dft", "known_error": "On insulators without a U in our tests, it told rightly whether a magnet has a net moment or is an antiferromagnet in 124 of 135, missed measured ordered moments by 0.4 μB on average, and gave an order to 9 of 22 that really have none. Its competing phases and elements may have used any of our builds. Put on one zero, their energies agreed within 0.13 meV per atom in nine of ten, but about one magnetic run in fifty ended in another state."}, "notes": ["The moments are spins alone, and a site's is that within a sphere whose radius is about 0.4 of its atom's shortest bond.", "A label such as Cu1 counts that element's sites, in the structure's order.", "A real form can lie above another if it is made at high pressure or temperature. DFT can also misrank two forms, as r²SCAN puts rutile above anatase, and hcp Co above bcc."], "caution": "Some of these results are doubtful; see the notes after them.", "values": {"magnetic_order": "antiferromagnetic", "kind_of_order_is_decided_in_this_method": true, "net_moment_μB_per_formula_unit": 0.0, "site_moments_μB": {"Cu1": [0.68, -0.68], "Cu2": [0.67, -0.67], "O2": [0.06, -0.06], "O3": [0.04, -0.04], "O4": [0.05, -0.05], "O5": [0.03, -0.03], "O6": [0.06, -0.06], "O7": [0.06, -0.06]}, "list_of_orders": [{"order": "the ground state's order (spins opposed in all of the Cu1–Cu2 pairs at 3.58 Å, all at 3.97 Å, all of the Cu2–Cu2 pairs at 5.27 Å and none of the Cu1–Cu1 pairs at 5.56 Å)", "energy_meV_per_magnetic_atom": -24}, {"order": "spins opposed in all of the Cu1–Cu2 pairs at 3.58 Å, none at 3.97 Å, all of the Cu2–Cu2 pairs at 5.27 Å and all of the Cu1–Cu1 pairs at 5.56 Å", "energy_meV_per_magnetic_atom": -23}, {"order": "spins opposed in all of the Cu1–Cu2 pairs at 3.58 Å, all at 3.97 Å, all of the Cu2–Cu2 pairs at 5.27 Å and all of the Cu1–Cu1 pairs at 5.56 Å", "energy_meV_per_magnetic_atom": -23}, {"order": "parallel spins", "energy_meV_per_magnetic_atom": 0}]}, "structure": {"cell": {"a": 4.959, "b": 9.649, "c": 8.249, "beta": 93.07}, "sites": [["K", "2a", 0.2199, 0, 0.2678], ["K", "2a", 0.2364, 0.15, 0.7581], ["Cu", "2a", 0.236, 0.7805, 0.9184], ["Cu", "2a", 0.3538, 0.3813, 0.4061], ["P", "2a", 0.2636, 0.6907, 0.5629], ["P", "2a", 0.2492, 0.4629, 0.0439], ["O", "2a", 0.0341, 0.2242, 0.4385], ["O", "2a", 0.0879, 0.3375, 0.9738], ["O", "2a", 0.1464, 0.5915, 0.9509], ["O", "2a", 0.1992, 0.484, 0.2256], ["O", "2a", 0.3092, 0.5336, 0.5584], ["O", "2a", 0.4128, 0.7726, 0.433], ["O", "2a", 0.4454, 0.9431, 0.9792], ["O", "2a", 0.425, 0.7482, 0.7221]], "relaxed_in": "r²SCAN", "starting_structure": "a calculated one from the Open Quantum Materials Database"}, "ground_state": {"method": "r²SCAN", "program": "dft", "energy_above_hull_meV_per_atom": 13}, "notes_on_the_results": {"notes": ["By their coarse meshes of k-points, the list's energies can be several meV off.", "The crystal lies 13 meV per atom above another structure of this formula, a measured one (COD 8104472) in space group Pbca.", "Spins are opposed in all of the Cu1–Cu2 pairs at 3.58 Å and in all at 3.98 Å.", "This is the lowest state found from 19 collinear starts. The list's distances and energies, per Cu, are from rougher runs with fewer k-points, on the structure relaxed from parallel spins. With the two compared states relaxed and with the full k-points, this state lies 26 meV per Cu below parallel spins. The list leaves out further states, from −23 up.", "Without a U, the gap in r²SCAN of a compound with moments on an open d shell can be several times too narrow."]}}